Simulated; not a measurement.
{"formula": "Ba4Sb2O", "space_group": "I4/mmm", "property": "surface energy and band edges", "of": {"face": "(1 0 3)", "termination": "half a plane of Ba, with Sb at 1.64 Å beneath it as cut"}, "method": {"name": "r²SCAN+rVV10 on a slab", "program": "dft"}, "notes": ["The cut leaves half of one plane on each side, and a face that ends in a whole plane can have very different values.", "The cut breaks 14.2 Ba–Sb (3.50 to 3.76 Å) and 3.2 Ba–O (2.62 to 3.11 Å) bonds per nm², for the two new faces together.", "The slab is bare and stoichiometric. A learned potential (PET-OMat) chose its cut and starting positions, from which r²SCAN+rVV10 relaxed it, with its middle held.", "The values leave out spin–orbit coupling.", "The remaining notes are on the crystal's structure and ground state.", "Without spin–orbit coupling, a narrow gap in r²SCAN+rVV10 of a compound of Sb, Te, Hg or Tl can be too wide as well as too narrow.", "With spin–orbit coupling a gap in r²SCAN+rVV10 is usually too narrow, so it needn't be nearer the real one than the gap without."], "caution": "Some of these results are doubtful; see the notes after them.", "structure": {"cell": {"a": 5.247, "c": 18.236}, "sites": [["Ba", "4c", 0, 0.5, 0], ["Ba", "4e", 0, 0, 0.1704], ["Sb", "4e", 0, 0, 0.3623], ["O", "2a", 0, 0, 0]], "relaxed_in": "r²SCAN+rVV10", "starting_structure": "a calculated one from the Materials Project", "slab": {"atoms": 84, "thickness_A": 23.8, "surface_cell": {"a": 10.49, "b": 12.33, "gamma": 102.3}}}, "values": {"surface_energy_J_per_m2": null, "ionisation_energy_eV": null, "electron_affinity_eV": null}, "ground_state": {"method": "r²SCAN+rVV10", "program": "dft", "energy_above_hull_meV_per_atom": 0, "magnetic_order": "none"}, "notes_on_the_results": {"notes": ["More than 3.5 Å below the face, neighbouring atoms move 0.5 Å against each other as the slab relaxes, so it may no longer be a piece of this crystal. So its figures are unreliable, and none is given as a value."], "on_the_method": {"known_error": "None applies, since it gives no value."}}, "run_times": {"this_property": ["The learned potential PET-OMat, first guess at the structure, which DFT may not use (7 atoms): 9 s on 4 vCPUs (AMD EPYC).", "The learned potential PET-OMat, screening and relaxations of candidate slabs, 3 runs (at most 128 atoms): from 47 s (1 face) to 3.1 min (14 faces) on 16 vCPUs (Intel Xeon), summing to 4.8 min.", "r²SCAN+rVV10 relaxation in a fixed cell, 10 runs (cell with vacuum): from 13 s (14 atoms, 25 k-points, 5 steps) to 2.8 min (84 atoms, 6 k-points, 6 steps) on 16 vCPUs (AMD EPYC), summing to 13 min.", "r²SCAN+rVV10 single point, 6 runs: from 16 s (14 atoms, 16 k-points, cell with vacuum) to 43 s (21 atoms, 8 k-points, cell with vacuum) on 4 vCPUs (AMD EPYC), summing to 2.7 min.", "r²SCAN+rVV10 single point, 13 runs: from 9 s (14 atoms, 81 k-points) to 2.0 min (84 atoms, 9 k-points, cell with vacuum) on 16 vCPUs (AMD EPYC), summing to 11 min.", "r²SCAN+rVV10 single point with band energies, 5 runs (cell with vacuum): from 27 s (21 atoms, 36 k-points, bands at 17 k-points) to 3.2 min (84 atoms, 9 k-points, bands at 14 k-points) on 16 vCPUs (AMD EPYC), summing to 9.0 min.", "r²SCAN+rVV10 single point with band energies, 2 runs (7 atoms, bands at 1 k-point): 10 s (75 k-points) and 10 s (72 k-points) on 4 vCPUs (AMD EPYC).", "HSE06 single point with band energies (7 atoms, 75 k-points, bands at 3 k-points): 22 s on 16 vCPUs (AMD EPYC).", "HSE06 single point, 2 runs (cell with vacuum): 2.4 min (14 atoms, 16 k-points) and 8.9 min (21 atoms, 8 k-points) on 16 vCPUs (AMD EPYC).", "HSE06 single point, 2 runs (4 k-points, cell with vacuum): 24 min (42 atoms) and 3.7 h (56 atoms) on 32 vCPUs (AMD EPYC).", "Together these used 144 vCPU-hours.", "These runs were for 5 cuts of its faces together."]}}